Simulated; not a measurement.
{"formula": "C19H20O", "space_group": "Cmc2_1", "property": "point defect", "of": {"defect": "H vacancy", "site": ["H", "8b", 0.0897, 0.0349, 0.127]}, "method": {"name": "DD-RSH-CAM supercell at one k-point, with the atoms held where r²SCAN+rVV10 left them after a search in PBEsol, and corrected for its size", "program": "VASP 6.6.1, with our DFT code for the band gap and the permittivities, and pydefect 0.10.1 for the correction"}, "notes": ["Only the nearest neighbours are listed, so longer bonds may be left out.", "In our tests on nine oxides of Zn, Cd or main-group metals, DD-RSH-CAM's gap was always wider than the measured one, by 0.7 eV on average. So this gap may be too wide, and levels may lie nearer one edge or both than is given.", "The remaining notes are on the crystal's structure and ground state.", "In a crystal of molecules, the gap in r²SCAN+rVV10 was typically 35 to 45% narrower than by G₀W₀ in our tests."], "caution": "Some of these results are doubtful; see the notes after them.", "structure": {"cell": {"a": 13.526, "b": 14.812, "c": 7.113}, "sites": [["C", "4a", 0, 0.1376, 0], ["C", "4a", 0, 0.1933, 0.1802], ["C", "4a", 0, 0.1878, 0.8101], ["C", "4a", 0, 0.2919, 0.7933], ["C", "4a", 0, 0.3194, 0.5855], ["C", "8b", 0.0538, 0.394, 0.0352], ["C", "8b", 0.087, 0.3336, 0.8963], ["C", "8b", 0.092, 0.0769, 1.0014], ["C", "8b", 0.1211, 0.4402, 0.1473], ["C", "8b", 0.1871, 0.3198, 0.8663], ["C", "8b", 0.2215, 0.4259, 0.1174], ["C", "8b", 0.2546, 0.3668, 0.9782], ["H", "4a", 0, 0.147, 0.2999], ["H", "4a", 0, 0.3929, 0.5741], ["H", "8b", 0.0654, 0.2358, 0.1929], ["H", "8b", 0.0653, 0.2931, 0.5145], ["H", "8b", 0.0926, 0.0324, 0.8796], ["H", "8b", 0.0897, 0.0349, 0.127], ["H", "8b", 0.0968, 0.4861, 0.2567], ["H", "8b", 0.1603, 0.1164, 1.0032], ["H", "8b", 0.1666, 0.1427, 0.4582], ["H", "8b", 0.2129, 0.2733, 0.7588], ["H", "8b", 0.2255, 0.0387, 0.704], ["O", "4a", 0, 0.1428, 0.6672]], "relaxed_in": "r²SCAN+rVV10", "starting_structure": "a measured one from the Crystallography Open Database"}, "values": {"host_band_gap_eV": 5.97, "stable_charges": [1, 0, -1], "transition_levels": [{"charges": "+1/0", "above_valence_band_eV": 1.72, "below_conduction_band_eV": 4.25}, {"charges": "0/-1", "above_valence_band_eV": 4.53, "below_conduction_band_eV": 1.44}]}, "ground_state": {"method": "r²SCAN+rVV10", "program": "our DFT code", "energy_above_hull_meV_per_atom": 128, "magnetic_order": "none"}, "notes_on_the_results": {"notes": ["Charges from +3 to −1 were calculated, in a supercell of 160 atoms whose images lie 12.3 Å apart. There, at one mean-value k-point, away from Γ, VASP relaxed ten defect structures with PBEsol, and then, with r²SCAN+rVV10, the best at each charge that the defect held. A relaxation stops, often at its first step in the second functional, once it is predicted to gain under 4 meV more in the first or 8 meV in the second, and that gain is counted. One that runs out of steps may have up to 50 meV left. The size correction (after Kumagai and Oba) uses a static permittivity of 2.7 to 3.9 by axis. Of three sites it is on the one that is lowest at a charge of +1, by 0.94 and 2.30 eV in PBEsol. Its other charges were started only there, and on another site its levels may differ. Of the eleven sites that H has, only three were calculated.", "VASP then ran DD-RSH-CAM on three of the defect's structures and on the perfect cell, with the atoms held. Those are the states that were stable in r²SCAN or might become so, and the hybrid hasn't tested any other charge. The valence-band top is the perfect cell's highest level, moved by r²SCAN's step from its k-point to the true top, and the gap of 6.0 eV is DD-RSH-CAM's by our DFT code. DD-RSH-CAM's share of exact exchange falls from 100% at short range to 36% at long range, which is the inverse of the crystal's electronic permittivity, and is half way between at 0.4 Å.", "As the Fermi level rises through the gap, the defect's charge goes from +1 to 0, then −1. (+1/0) lies 1.72 eV above the valence-band top and 4.25 eV below the conduction-band bottom. (0/−1) lies 4.53 eV above the valence-band top and 1.44 eV below the conduction-band bottom.", "Counting from the valence-band top, the study from r²SCAN+rVV10's energies, in HSE06's gap of 4.4 eV, has (+1/0) at 1.07 eV; (0/−1) at 3.64 eV. That puts (+1/0) 3.31 eV and (0/−1) 0.74 eV below HSE06's conduction-band bottom.", "At a charge of +1, one H atom nearby moves 1.1 Å, and then has 1 C at 1.09 Å, while 8 other H atoms move 0.6 to 1.0 Å, and two C have formed a bond of 1.61 Å. At a charge of 0, with one unpaired electron and 56% of the atoms' spin on one C, one C atom nearby moves 1.0 Å away from the site, and then has 2 H at 1.09 Å, while one other C atom moves 0.5 Å. At a charge of −1, its nearest C (at first 1.09 Å away) moves about 0.9 Å outwards, and two C have formed a bond of 1.54 Å.", "At a charge of 0, DD-RSH-CAM leaves a force of 1.2 eV/Å, net of any in the perfect cell, on an atom, so that state might gain up to some tenths of an eV by relaxing.", "The remaining notes are on the crystal's structure and ground state.", "Its volume ends 7% smaller than in the measured structure from which it began. The calculation leaves out thermal and zero-point expansion."], "on_the_method": {"known_error": "This sort of defect wasn't checked systematically, but donors' levels deeper than 0.1 eV were 0.4 eV from measured ones on average, and anion vacancies' 0.2 eV."}}, "run_times": {"this_property": ["Our DFT code, r²SCAN DFPT permittivity and Born charges with their ground state (80 atoms, 16 k-points, further k-points of its own for the field's response): 38 s on 16 vCPUs (Intel Xeon).", "Our DFT code, RPA@r²SCAN dielectric matrix at one q-point with its ground state (80 atoms, 2 k-points, 2,973 empty bands, 100 eV screening cutoff): 8.4 min on 16 vCPUs (Intel Xeon).", "Our DFT code, DD-RSH-CAM single point (80 atoms, 8 k-points): 2.2 min on 32 vCPUs (Intel Xeon).", "Our DFT code, DD-RSH-CAM's screened stand-in single point with band energies (80 atoms, 8 k-points, bands at 4 k-points): 5.5 min on 32 vCPUs (Intel Xeon).", "Our DFT code, r²SCAN single point, 2 runs (80 atoms): 11 s (16 k-points) and 26 s (54 k-points) on 16 vCPUs (AMD EPYC).", "Our DFT code, r²SCAN single point with band energies, 3 runs (80 atoms): from 16 s (16 k-points, bands at 28 k-points) to 32 s (16 k-points, bands at 41 k-points) on 16 vCPUs, summing to 75 s.", "Our DFT code, HSE06 single point with band energies (80 atoms, 8 k-points, bands at 3 k-points): 2.8 min on 32 vCPUs (AMD EPYC).", "Our DFT code, r²SCAN DFPT Γ-point phonons, permittivity and Born charges with their ground state (80 atoms, 16 k-points, further k-points of its own for the field's response): 3.1 min on 16 vCPUs (AMD EPYC).", "pydefect, finite-size charge corrections, 11 runs: 2 to 3 s each on 4 vCPUs, summing to 26 s.", "Its runs, timed or not, include those on the perfect crystal, and the semilocal search for the defect's structures."]}}